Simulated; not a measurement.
{"formula": "Mg5Zn4Al4", "space_group": "I4/m", "property": "optical response and colour of a metal", "method": {"name": "r²SCAN", "program": "dft", "known_error": "In our tests on 21 metals, its reflectance near 633 nm missed the measured one by 4 percentage points in the median, but by 19 to 28 in copper, TiN and AuAl₂, and in an earlier test by 38 in VN."}, "notes": ["The spectrum is that of independent particles, without local fields or spin–orbit coupling. The free electrons' damping isn't calculated, but taken as 0.1 eV. The transitions between bands are smeared by 0.1 eV, and their lifetimes, which would smooth peaks and dips, are left out.", "A reflectance is a flat surface's at normal incidence, and the colour is that of its mirror reflection in daylight. They and ε are means over polarisations. The film is free-standing and has that mean ε, and the sunlight is AM1.5G. The sphere is far smaller than the wavelength, and a value for a range is a mean over photon energy. The dip is the lowest clear local minimum from 390 to 750 nm, and its place is only rough.", "The lowest plasmon is taken as the first energy at which ε₁ rises through zero with an ε₂ under 2, or under 5 if that zero is sharp. The strongest peak of energy loss can lie far higher. Over 8 eV ε₁ often grazes zero, so the plasmon can be many eV wide, and another zero could have counted. Its energy hasn't been tested against measurement."], "structure": {"cell": {"a": 10.883, "c": 3.97}, "sites": [["Mg", "2a", 0, 0, 0], ["Mg", "8h", 0.2968, 0.3683, 0], ["Zn", "8h", 0.0594, 0.2439, 0], ["Al", "8h", 0.105, 0.5805, 0]], "relaxed_in": "r²SCAN", "starting_structure": "a calculated one from the Alexandria database"}, "values": {"unscreened_plasma_energy_of_free_electrons_eV": 6.79, "least_unscreened_plasma_energy_over_polarisations_eV": 6.16, "polarisation_of_plasmon_and_onset": "along c", "lowest_plasmon_eV": 12.94, "interband_onset_eV": null, "reflectance_percent": {"450 nm": 84, "550 nm": 82, "633 nm": 79, "650 nm": 79}, "permittivity_at_633_nm": {"ε1": -28, "ε2": 27}, "dip_in_reflectance": {"wavelength_nm": 620, "reflectance_percent": 79}, "interband_ε2": {"0.5 eV": 143, "0.75 eV": 83, "1 eV": 58, "1.25 eV": 49, "1.5 eV": 35, "2 eV": 26, "3 eV": 7.6, "5 eV": 1.8}, "plasmonic_quality_−ε1/ε2_at_633_nm": 1.0, "colour_CIELAB": {"L*": 92, "a*": -1, "b*": -2, "C*": 2}, "sunlight_absorbed_by_an_opaque_piece_percent": 17, "daylight_through_a_10_nm_film_percent": 12, "width_of_hyperbolic_range_eV": 0.0, "absorption_of_a_small_sphere_in_water_um2_per_um3": {"400 to 700 nm": 6.1, "700 to 1350 nm": 1.8}, "mean_interband_ε2_from_800_to_2500_nm": 67}, "ground_state": {"method": "r²SCAN", "program": "dft", "energy_above_hull_meV_per_atom": 54, "magnetic_order": "none"}, "notes_on_the_results": {"notes": ["The free electrons' plasma energy is 6.79 eV (6.2 across c and 7.9 along c). The plasmon is given for light polarised along c, where the crystal conducts best. With the transitions between bands, the lowest plasmon lies at 12.94 eV, where that polarisation's ε₁ rises through zero and ε₂, with the free electrons' part, is 0.24.", "For light polarised along c, the ε₂ of the transitions between bands is already over 1 at 0.3 eV, the lowest energy that is looked at, so no onset is given. A clear window, in which it stays under 1 just above the plasmon, is looked for only where the plasmon lies under 5 eV.", "At 633 nm, depending on the polarisation, it reflects 80% across c and 76% along c, a contrast of 4 points.", "The absorption of a small sphere of it in water has no strong, clear peak between 0.5 and 5 eV, but rises to 94 μm² per μm³ by 5 eV. The sphere's plasmon needs ε₁ near −3.5 and a small ε₂."]}, "run_times": {"this_property": ["r²SCAN single point with independent-particle optics (13 atoms, 324 k-points, 162-point k-mesh for the optics, 127 bands, k·p interpolation between the k-points): 1.9 min on 4 vCPUs (AMD EPYC)."]}}